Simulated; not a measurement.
{"formula": "TiAgZn2", "space_group": "P4/mmm", "property": "plasma frequency and Fermi velocity", "method": {"name": "r²SCAN", "program": "The DFT code and BoltzTraP2 26.3.1", "known_error": "In our tests on 28 metals, its plasma frequencies missed the measured ones by 13% in the median and were mostly too high, most of all in the magnets Fe and FeSn, at 1.7 and 2.6 times the measured."}, "notes": ["BoltzTraP2 interpolated the bands from 578 irreducible k-points. The sums over the Fermi surface are at 300 K, without spin–orbit coupling. The plasma frequency is Drude's, unscreened. All electrons are taken to have one mean free path λ, which isn't calculated. Correlations that make electrons heavier are left out.", "These are the figures of the magnetic order that is given, and can change much with that order.", "The remaining notes are on the crystal's structure and ground state.", "r²SCAN can give a metal moments that are too large, or that the real one lacks, and can choose the wrong order."], "caution": "The crystal's structure or ground state is in some doubt; see the notes after the results.", "values": {"plasma_frequency_eV": 4.71, "rms_fermi_velocity_1e5_m_per_s": 6.09, "resistivity_times_mean_free_path_1e-16_ohm_m2": 14.3, "lowest_plasma_frequency_eV": 3.37, "highest_plasma_frequency_eV": 5.26, "resistivity_times_mean_free_path_along_best_axis_1e-16_ohm_m2": 11.6, "resistivity_times_mean_free_path_along_worst_axis_1e-16_ohm_m2": 26.7}, "structure": {"cell": {"a": 2.85, "c": 7.624}, "sites": [["Ti", "1a", 0, 0, 0], ["Ag", "1b", 0, 0, 0.5], ["Zn", "2h", 0.5, 0.5, 0.2515]], "relaxed_in": "r²SCAN", "starting_structure": "a calculated one from the Alexandria database"}, "ground_state": {"method": "r²SCAN", "program": "dft", "energy_above_hull_meV_per_atom": 63, "magnetic_order": "antiferromagnetic", "kind_of_order_is_decided_in_this_method": false}, "notes_on_the_results": {"notes": ["The plasma frequency is 5.26 eV in the ab plane and 3.37 along c, with a root mean square of 4.71. On their own k-mesh, these sums have 0.35 states per eV and atom at the Fermi level.", "The resistivity times λ is 11.6 × 10⁻¹⁶ Ω m² in the ab plane and 26.7 along c, with a harmonic mean of 14.3.", "The remaining notes are on the crystal's structure and ground state.", "The magnetic order is undecided, since the lowest states are too close to rank with confidence."]}, "run_times": {"this_property": ["r²SCAN single point with band energies, 7 runs (16 atoms, 1,156 k-points, spin-polarised): from 67 s (bands at 126 k-points) to 2.2 min (bands at 320 k-points) on 16 vCPUs (AMD EPYC), summing to 12 min.", "BoltzTraP2, band interpolation and Boltzmann transport, 4 runs (16 atoms, 20 bands): from 7 s (49 irreducible k-points) to 20 s (578 irreducible k-points) on 4 vCPUs (AMD EPYC), summing to 44 s.", "Together these used 3.1 vCPU-hours."]}}